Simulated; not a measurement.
{"formula": "Sr4BiSbN", "space_group": "Cmcm", "property": "electric field gradients and quadrupole couplings", "method": {"name": "r²SCAN+rVV10", "program": "dft", "known_error": "In our tests on 74 crystals, none a known magnet or with a U, 83 quadrupole couplings lay typically 10% from the measured ones, but small ones can be far off, and in four salts with nearly degenerate d orbitals Fe's Mössbauer splittings were mostly 1.6 to 3 times too large."}, "notes": ["Spin–orbit coupling is left out, which can move the gradients at and beside Bi and Sb. In our tests it moved some heavy elements' by next to nothing, and Bi's in Bi₂Se₃ by over half.", "The gradients are those of the magnetic state, whose order, uneven filling of the orbitals or slight distortion can give a site a gradient or an asymmetry that the structure's symmetry forbids."], "caution": "Some of these results are doubtful; see the notes after them.", "values": {"sites": null}, "structure": {"cell": {"a": 7.183, "b": 17.055, "c": 7.18}, "sites": [["Sr", "4c", 0, 0.0864, 0.25], ["Sr", "4c", 0, 0.4106, 0.25], ["Sr", "8d", 0.25, 0.25, 0], ["Bi", "4c", 0, 0.6096, 0.25], ["Sb", "4c", 0, 0.8879, 0.25], ["N", "4c", 0, 0.2505, 0.25]], "relaxed_in": "r²SCAN+rVV10", "starting_structure": "a calculated one from the Alexandria database"}, "ground_state": {"method": "r²SCAN+rVV10", "program": "dft", "energy_above_hull_meV_per_atom": 61, "magnetic_order": "ferromagnetic", "kind_of_order_is_decided_in_this_method": false}, "notes_on_the_results": {"notes": ["The gradients are for atoms at rest. Vzz is the tensor's principal value of largest size, in 10²¹ V/m², and η its asymmetry. C_Q is the size of eQVzz/h, for ²⁰⁹Bi, which has spin 9/2 and Q = −422 mb (arXiv:2503.19488). A site's number counts its element's sites in the structure's order. None is given as a value, since a gradient at Bi didn't settle.", "The gradient at Bi didn't settle, since its Vzz of about −1.14 changes by 0.49 on a coarser mesh of k-points.", "Vzz at other sites: Sr1 −5.92, Sr2 −6.30, Sr3 −14.6, Sb −1.87, N +0.76.", "At another element's site that isn't called unsure, a coarser mesh of k-points may change the gradient by up to a quarter, or by 0.04 × 10²¹ V/m² where it is small.", "The remaining notes are on the crystal's structure and ground state.", "The magnetic order is undecided, since the lowest states are too close to rank with confidence. DFT often gives a metal weak moments that the real one lacks, so this one's may not be real.", "The moments vanish in a run with spin–orbit coupling, so the magnetic order that is given may exist only without it."]}, "run_times": {"this_property": ["r²SCAN+rVV10 single point with electric field gradients, 2 runs (14 atoms, spin-polarised, 800 eV cutoff): 65 s (200 k-points) and 3.9 min (480 k-points) on 16 vCPUs."]}}